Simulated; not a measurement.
{"formula": "NaInTe2", "space_group": "I4/mcm", "property": "a U for most anions' p and metals' d shells, and the gap", "method": {"name": "ACBN0, starting from the crystal as relaxed in r²SCAN+rVV10", "program": "Octopus 16.4; Quantum ESPRESSO 7.5", "run_in": "PBEsol+U by ACBN0", "as_run": ["Octopus calculated a U, less its J, for each shell below, from its own orbitals and occupations by ACBN0, self-consistently in PBEsol, without spin or spin–orbit coupling and with no atom moved."], "by_quantity": ["band gap: PBEsol with ACBN0's U's"], "in_general": "ACBN0 gives most anions' p shells and most metals' filled or filling d shells a U, from their Hartree–Fock energy, self-consistently in PBEsol without spin–orbit coupling. Its orbitals aren't orthogonalised, which can change gaps by 1 eV. A magnet starts from its ground state's order, and its orbitals' states aren't searched. On 67 crystals, four magnetic, our tests missed measured gaps by 0.5 eV on average, and by up to 2.4. Octopus calculates the U's and the bands, and Quantum ESPRESSO checks the gap with the same U's. Our own scripts read the gaps from them."}, "notes": ["Octopus calculated a U, less its J, for each shell below, from its own orbitals and occupations by ACBN0, self-consistently in PBEsol, without spin or spin–orbit coupling and with no atom moved.", "Hubbard U: In 4d 16.06 and Te 5p 4.14 eV. No other shell gets one. A state counts towards a U by its share on that shell, so the U is smaller, often by half, where the shell's band mixes with another.", "The band edges were sought on the k-mesh, and at the ground state's own edges and nearest valleys."], "values": {"band_gap_by_ACBN0_in_eV": 1.24, "mean_U_of_the_most_electronegative_anion's_p_shell_by_ACBN0_in_eV": 4.1}, "structure": {"cell": {"a": 8.279, "c": 7.198}, "sites": [["Na", "4a", 0, 0, 0.25], ["In", "4b", 0, 0.5, 0.25], ["Te", "8h", 0.1855, 0.6855, 0]], "relaxed_in": "r²SCAN+rVV10", "starting_structure": "a measured one from the Crystallography Open Database"}, "notes_on_the_results": {"notes": ["Band gap: those U's give 1.24 eV (Quantum ESPRESSO, which checks it, gives 1.25 eV). It is indirect, and the least direct one is 1.49 eV. In plain PBEsol, on the same structure, the gap is 0.59 eV."]}, "run_times": {"this_calculation": ["Octopus, PBEsol ACBN0 self-consistent DFT+U ground state with a second run without U (8 atoms, 2×2×2 k-mesh, 42×42×42 real-space grid): 14 min on 16 vCPUs (Intel Xeon)."]}}